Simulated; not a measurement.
{"formula": "Cu2HfGe", "space_group": "Cmcm", "property": "optical response and colour of a metal", "method": {"name": "r²SCAN", "program": "dft", "known_error": "In our tests on 21 metals, its reflectance near 633 nm missed the measured one by 4 percentage points in the median, but by 19 to 28 in copper, TiN and AuAl₂, and in an earlier test by 38 in VN."}, "notes": ["The spectrum is that of independent particles, without local fields or spin–orbit coupling. The free electrons' damping isn't calculated, but taken as 0.1 eV. The transitions between bands are smeared by 0.1 eV, and their lifetimes, which would smooth peaks and dips, are left out.", "A reflectance is a flat surface's at normal incidence, and the colour is that of its mirror reflection in daylight. They and ε are means over polarisations. The film is free-standing and has that mean ε, and the sunlight is AM1.5G. The sphere is far smaller than the wavelength, and a value for a range is a mean over photon energy.", "r²SCAN puts the filled d bands of Cu too high, so any transitions from them begin too low, in a true metal by some tenths of an eV.", "The lowest plasmon is taken as the first energy at which ε₁ rises through zero with an ε₂ under 2, or under 5 if that zero is sharp. The strongest peak of energy loss can lie far higher. Over 8 eV ε₁ often grazes zero, so the plasmon can be many eV wide, and another zero could have counted. Its energy hasn't been tested against measurement."], "structure": {"cell": {"a": 3.941, "b": 9.488, "c": 6.337}, "sites": [["Cu", "8f", 0, 0.1232, 0.0541], ["Hf", "4c", 0, 0.4199, 0.25], ["Ge", "4c", 0, 0.7081, 0.25]], "relaxed_in": "r²SCAN", "starting_structure": "a calculated one from the Alexandria database"}, "values": {"unscreened_plasma_energy_of_free_electrons_eV": 3.43, "least_unscreened_plasma_energy_over_polarisations_eV": 2.93, "polarisation_of_plasmon_and_onset": "along a", "lowest_plasmon_eV": 16.89, "interband_onset_eV": null, "reflectance_percent": {"450 nm": 50, "550 nm": 52, "633 nm": 54, "650 nm": 54}, "permittivity_at_633_nm": {"ε1": 5.4, "ε2": 24}, "interband_ε2": {"0.5 eV": 20, "0.75 eV": 26, "1 eV": 25, "1.25 eV": 25, "1.5 eV": 24, "2 eV": 23, "3 eV": 16, "5 eV": 11}, "colour_CIELAB": {"L*": 78, "a*": 0, "b*": 2, "C*": 2}, "sunlight_absorbed_by_an_opaque_piece_percent": 47, "daylight_through_a_10_nm_film_percent": 20, "width_of_hyperbolic_range_eV": 0.0, "absorption_of_a_small_sphere_in_water_um2_per_um3": {"400 to 700 nm": 12, "700 to 1350 nm": 4.0}, "mean_interband_ε2_from_800_to_2500_nm": 25}, "ground_state": {"method": "r²SCAN", "program": "dft", "energy_above_hull_meV_per_atom": 93, "magnetic_order": "none"}, "notes_on_the_results": {"notes": ["The free electrons' plasma energy is 3.43 eV (3.9 along a, 2.9 along b and 3.4 along c). The plasmon is given for light polarised along a, where the crystal conducts best. That polarisation's ε₁ first rises through zero at 0.62 eV, but with an ε₂ of 26 that is too damped to count as a plasmon. The lowest zero that is sharp, or has little loss, is the plasmon at 16.89 eV.", "Up to 8 eV, the mean ε₂ of the transitions between bands has a local peak of 28 at 1.7 eV. For light polarised along a, the ε₂ of the transitions between bands is already over 1 at 0.3 eV, the lowest energy that is looked at, so no onset is given. A clear window, in which it stays under 1 just above the plasmon, is looked for only where the plasmon lies under 5 eV.", "At 633 nm, depending on the polarisation, it reflects 55% along a, 52% along b and 54% along c, a contrast of 3 points.", "The absorption of a small sphere of it in water has no strong, clear peak between 0.5 and 5 eV, but rises to 42 μm² per μm³ by 5 eV. The sphere's plasmon needs ε₁ near −3.5 and a small ε₂.", "From 2.57 eV to 5.36 eV, ε₁ is negative for one polarisation and positive for another, and that is the widest of several such stretches. But to count as hyperbolic it has to be larger in size than ε₂ in both, and no such range is 0.05 eV wide. Within that stretch it comes nearest at 3.11 eV, where ε is 4.9 + 14i along a, 2.6 + 14i along b and −6.3 + 18i along c."]}, "run_times": {"this_property": ["r²SCAN single point with independent-particle optics (8 atoms, 540 k-points, 270-point k-mesh for the optics, 126 bands, k·p interpolation between the k-points): 90 s on 4 vCPUs (Intel Xeon)."]}}